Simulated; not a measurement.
{"formula": "Pb2MnBr6", "space_group": "C2/m", "property": "relaxed structure and formation energy", "method": {"name": "r²SCAN+U+rVV10 (U = 1.7 eV on Mn)", "program": "dft", "known_error": "On oxides and halides with a U in our tests, it missed measured formation enthalpies by 0.03 eV per atom and volumes by 2% on average. Its competing phases and elements may have used any of our builds. Put on one zero, their energies agreed within 0.13 meV per atom in nine of ten, but about one magnetic run in fifty ended in another state."}, "notes": ["A learned potential took the relaxation's first steps, and DFT finished it. No distortion of lower symmetry was looked for, except any that an order of spins or orbitals brings, so the crystal may be unstable against one.", "The values with spin–orbit coupling rest on a further run, with no atom moved and the spins started along c. All the others leave it out. In our tests on four compounds of Pb, formation energies lay 0.12 eV per atom below measured enthalpies on average without the coupling, and 0.03 below with it.", "The hull is built from a list of measured and predicted phases of these elements, in the same method. Most of those were relaxed by a learned potential and then loosely by DFT, which in a few left the potential's cell as it was.", "The energies of the metals with a U, and of O₂, F₂ and Cl₂, each have a shift that is fitted to measured formation enthalpies.", "A label such as Br1 counts that element's sites, in the structure's order.", "The formation energy is relative to fcc Pb, Mn's fitted energy and solid Br₂.", "Our list of phases has no other structure of this formula, so none was compared.", "Its gap is called direct or indirect in the zone of the magnetic cell, which is twice as large as the crystal's primitive cell and folds its bands.", "In our tests on five chlorides and bromides, the gap in r²SCAN with a U was up to 1.5 eV too narrow.", "With spin–orbit coupling a gap in r²SCAN+U+rVV10 is usually too narrow, so it needn't be nearer the real one than the gap without.", "r²SCAN+U+rVV10 can choose the wrong magnetic order, or give one to a crystal that really has none."], "caution": "Some of these results are doubtful; see the notes after them.", "values": {"formation_energy_eV_per_atom": -1.1, "energy_above_hull_meV_per_atom": 23, "band_gap_eV": 3.17, "gap_is_direct": false, "least_direct_gap_eV": 3.19, "density_g_per_cm3": 5.87, "volume_Å3_per_atom": 29.81, "magnetic_order": "antiferromagnetic", "kind_of_order_is_decided_in_this_method": true, "net_moment_μB_per_formula_unit": 0.0, "formation_energy_with_spin_orbit_eV_per_atom": -1.037, "band_gap_with_spin_orbit_eV": 2.62, "dimensions_of_bonding": 2, "is_polar": false, "nearest_neighbours_Å": {"Mn–Br": 2.69, "Pb–Br": 2.91}, "neighbours": {"Pb": "8 Br at 2.91 to 3.54 Å", "Mn": "6 Br (2 at 2.69 and 4 at 2.73 Å) [MnBr₆ octahedron, angles 83 to 97°]", "Br1": "1 Mn at 2.69 Å and 4 Pb (2 at 3.24 and 2 at 3.54 Å)", "Br2": "3 Pb (2 at 2.91 and 1 at 3.22 Å)", "Br3": "2 Mn at 2.73 Å and 1 Pb at 3.00 Å"}, "lowest_mixture_of_other_formulas": [{"formula": "PbBr2", "space_group": "Pnma", "share_of_atoms": 0.667, "formation_energy_eV_per_atom": -1.055, "structure_is_from": "the Materials Project"}, {"formula": "MnBr2", "space_group": "P-3m1", "share_of_atoms": 0.333, "formation_energy_eV_per_atom": -1.259, "structure_is_from": "the Materials Project"}], "energy_above_that_mixture_meV_per_atom": 23}, "structure": {"cell": {"a": 15.149, "b": 4.09, "c": 8.66, "beta": 88.72}, "sites": [["Pb", "4i", 0.3793, 0, 0.6072], ["Mn", "2a", 0, 0, 0], ["Br", "4i", -0.0359, 0, 0.3054], ["Br", "4i", 0.2506, 0, 0.3156], ["Br", "4i", 0.3839, 0, 0.9528]], "relaxed_in": "r²SCAN+U+rVV10 (U = 1.7 eV on Mn)", "before_relaxation": {"source": "a calculated one from the Alexandria database", "space_group": "C2/m", "cell": {"a": 15.351, "b": 4.244, "c": 10.649, "beta": 106.19}, "sites": [["Pb", "4i", 0.3367, 0, 0.6762], ["Mn", "2a", 0, 0, 0], ["Br", "4i", 0.0131, 0, 0.2531], ["Br", "4i", 0.3103, 0, 0.371], ["Br", "4i", 0.3762, 0, 0.9675]]}}, "notes_on_the_results": {"notes": ["The crystal's relaxation moved far from the starting structure.", "Through its 8 Br, Pb shares faces with 3 Pb, edges with 4 Pb and 2 Mn, and corners with 2 Mn. Through its 6 Br, Mn shares edges with 4 Pb and 2 Mn, and corners with 4 Pb.", "The strongest bonds, judged by their lengths, form layers, and the shortest contact between those is Pb–Br at 3.54 Å.", "Occupations of the d shells' natural orbitals, out of 1 for each spin, with U = 1.7 eV on Mn: Mn, majority 1.00 × 4, 0.99 and minority 0.10 × 2, 0.02 × 3."]}, "run_times": {"relaxation_and_ground_state": ["The learned potential PET-OMat, first guess at the structure, which DFT may not use (9 atoms): 10 s on 4 vCPUs (AMD EPYC).", "r²SCAN+U+rVV10 single point, 8 runs (spin-polarised): from 13 s (9 atoms, 36 k-points) to 20 s (9 atoms, 60 k-points, light settings) on 4 vCPUs (Intel Xeon), summing to 2.2 min.", "r²SCAN+U+rVV10 single point, 7 runs (spin-polarised, light settings): from 9 s (18 atoms, 18 k-points) to 21 s (18 atoms, 40 k-points) on 16 vCPUs, summing to 84 s.", "r²SCAN+U+rVV10 relaxation, 4 runs (spin-polarised): from 10 s (9 atoms, 40 k-points, 2 steps) to 27 s (9 atoms, 162 k-points, 2 steps) on 16 vCPUs, summing to 72 s.", "r²SCAN+U+rVV10 single point with band energies, 3 runs (18 atoms, spin-polarised): from 17 s (12 k-points, bands at 12 k-points) to 40 s (81 k-points, bands at 64 k-points) on 16 vCPUs (Intel Xeon), summing to 90 s.", "r²SCAN+U+rVV10+SOC single point with band energies, 2 runs (18 atoms, 12 k-points): 53 s (bands at 12 k-points) and 72 s (with a search for the band edges over many further k-points) on 16 vCPUs (Intel Xeon).", "Together these used 1.8 vCPU-hours."]}}